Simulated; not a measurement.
{"formula": "Cd2GeAs4", "space_group": "Pnma", "property": "Seebeck coefficient against doping and temperature", "of": {"carriers": "holes"}, "method": {"name": "Boltzmann equation at a constant relaxation time, on HSE06's bands with spin–orbit coupling, as our own script fitted them to its levels and r²SCAN's", "program": "The DFT code and BoltzTraP2 26.3.1", "known_error": "In our tests on 16 doped crystals with gaps under 1 eV in r²SCAN, it missed 66 measured coefficients by 20 μV/K in the median, and nine in ten by under 70. Our checks add no k-points between the lines that a note describes, so a value can occasionally be off by several times what they show, above all where many bands cross near an edge, as in a supercell."}, "notes": ["Each mass is that of one parabolic band with as many holes and the same conductivity or Seebeck coefficient. Those are of the holes alone, and count the undoped crystal's own among them.", "The values without an axis are for grains of all orientations side by side.", "While one sign of carrier conducts, the coefficient depends on how the relaxation time changes with energy, and not on its length. The second set of values has scattering in proportion to the density of states, which in doped crystals missed measurements by more, nearly always falling short, and sometimes had the wrong sign.", "Doping only moves the Fermi level in the static crystal's bands, which is crude at 10²¹ per cm³. Phonon drag and polarons are left out, and whether the crystal can be so doped or so heated isn't calculated."], "caution": "Some of these results are doubtful; see the notes after them.", "structure": {"cell": {"a": 7.292, "b": 7.466, "c": 12.738}, "sites": [["Cd", "8d", 0.0948, 0.021, 0.1298], ["Ge", "4c", 0.4184, 0.25, 0.9184], ["As", "4c", 0.0942, 0.25, 0.9622], ["As", "4c", 0.1103, 0.25, 0.4219], ["As", "8d", 0.0439, 0.5108, 0.6749]], "relaxed_in": "r²SCAN", "starting_structure": "a measured one from the Crystallography Open Database"}, "values": {"net_doping_per_cm3": [1e+18, 1e+19, 1e+20, 1e+21], "seebeck_coefficient_microvolt_per_K": {"300 K": [403, 211, 71, 39], "600 K": [498, 308, 146, 69], "900 K": [142, 374, 210, 91]}, "seebeck_coefficient_with_scattering_by_density_of_states_microvolt_per_K": {"300 K": [361, 170, 29, 19], "600 K": [432, 244, 73, 25], "900 K": [null, 281, 116, 31]}, "seebeck_coefficient_by_axis_microvolt_per_K": {"a": {"300 K": [439, 246, 102, 42], "600 K": [556, 363, 192, 74], "900 K": [356, 434, 254, 97]}, "b": {"300 K": [400, 208, 59, 43], "600 K": [485, 294, 129, 73], "900 K": [74, 355, 196, 94]}, "c": {"300 K": [392, 200, 58, null], "600 K": [475, 285, 118, 50], "900 K": [60, 335, 171, 72]}}, "conductivity_over_relaxation_time_1e18_per_ohm_m_s": {"300 K": [0.06, 0.59, 5.1, 41], "600 K": [0.054, 0.53, 4.8, 40], "900 K": [0.098, 0.49, 4.6, 38]}, "conductivity_over_relaxation_time_by_axis_1e18_per_ohm_m_s": {"a": {"300 K": [0.03, 0.32, 4.2, 63], "600 K": [0.039, 0.4, 4.7, 61], "900 K": [0.077, 0.47, 5.1, 58]}, "b": {"300 K": [0.068, 0.66, 5.2, 36], "600 K": [0.058, 0.56, 4.7, 35], "900 K": [0.1, 0.48, 4.3, 33]}, "c": {"300 K": [0.082, 0.79, 5.7, 24], "600 K": [0.066, 0.64, 5.1, 24], "900 K": [0.11, 0.52, 4.3, 23]}}, "undoped_seebeck_coefficient_microvolt_per_K": {"300 K": null, "600 K": -319, "900 K": -207}, "undoped_seebeck_coefficient_with_scattering_by_density_of_states_microvolt_per_K": {"300 K": null, "600 K": -440, "900 K": -258}, "undoped_seebeck_coefficient_by_axis_microvolt_per_K": {"a": {"300 K": -617, "600 K": -152, "900 K": 27}, "b": {"300 K": null, "600 K": -329, "900 K": -277}, "c": {"300 K": null, "600 K": null, "900 K": -262}}, "undoped_conductivity_over_relaxation_time_1e18_per_ohm_m_s": {"300 K": null, "600 K": 0.0061, "900 K": 0.1}, "undoped_conductivity_over_relaxation_time_by_axis_1e18_per_ohm_m_s": {"a": {"300 K": 1.9e-06, "600 K": 0.0033, "900 K": 0.062}, "b": {"300 K": null, "600 K": 0.0064, "900 K": 0.11}, "c": {"300 K": null, "600 K": null, "900 K": 0.13}}, "undoped_carriers_of_each_sign_per_cm3": {"300 K": 15000000000000.0, "600 K": 3.2e+16, "900 K": 6.5e+17}, "fermi_level_below_the_valence_band_top_eV": {"300 K": [-0.06, 0.01, 0.14, 0.43], "600 K": [-0.17, -0.05, 0.12, 0.42], "900 K": [-0.29, -0.13, 0.07, 0.4]}, "conductivity_mass_in_electron_masses": {"300 K": [0.47, 0.48, 0.56, 0.68], "600 K": [0.52, 0.53, 0.58, 0.71], "900 K": [0.58, 0.58, 0.62, 0.74]}, "seebeck_mass_in_electron_masses": {"300 K": [0.5, 0.49, 0.52, 1.3], "600 K": [0.54, 0.54, 0.63, 1.2], "900 K": [0.65, 0.66, 0.75, 1.1]}, "highest_power_factor_over_relaxation_time_1e10_W_per_m_K2_s": {"300 K": 6.7, "600 K": 20, "900 K": 34}, "doping_at_that_power_factor_per_cm3": {"300 K": 8e+20, "600 K": 7e+20, "900 K": 7e+20}, "seebeck_coefficient_at_that_power_factor_microvolt_per_K": {"300 K": 46, "600 K": 82, "900 K": 112}, "with_a_coefficient_of_at_least_100_microvolt_per_K": {"highest_power_factor_over_relaxation_time_1e10_W_per_m_K2_s": {"300 K": 2.9, "600 K": 17}, "doping_at_that_power_factor_per_cm3": {"300 K": 2e+19, "600 K": 4e+20}, "seebeck_coefficient_at_that_power_factor_microvolt_per_K": {"300 K": 146, "600 K": 100}}, "gap_of_these_bands_eV": 0.66}, "ground_state": {"method": "r²SCAN", "program": "dft", "energy_above_hull_meV_per_atom": 2, "magnetic_order": "none"}, "notes_on_the_results": {"notes": ["The bands are r²SCAN's, corrected by a fit to HSE06's own levels at 35 k-points. Near the edges the fit misses a point that is left out of it by about 3 meV, on average.", "The bands have a gap of 0.66 eV, against a gap of 0.39 eV in r²SCAN with spin–orbit coupling.", "The sums count the calculated bands' states within 1.2 eV of the band edges, with BoltzTraP2's limit on the Fermi function's argument (fd._FD_XMAX) set to 60. For the second set, our script finds the mean squared velocity at each energy in bins of 0.005 meV, on up to eight randomly shifted k-meshes.", "BoltzTraP2 interpolated the bands from 727 k-points that symmetry leaves distinct, and misses further points near the edges by about 1 meV. The crystal's lattice planes lie up to 12.7 Å apart, so each k-point near a band edge was put on a line of 12 across the zone, at right angles to those planes. As a check, the sums were repeated with lines of half as many, and with a Fourier series that is smoother from one line to the next, each time with other random shifts. That changes the given tables of Seebeck coefficients and conductivities by 5% or less, with a coefficient's size taken as at least 86 μV/K and at most 500. Any that it changes by over 5%, or doesn't give, is null, as is an axis's coefficient wherever its conductivity is. So is any mass or power factor that rests on one, or itself changes by over 10%, or whose best doping isn't settled.", "The undoped crystal's own electrons and holes change the coefficient by 10 μV/K or more up to 10¹⁹ per cm³ at 900 K, and the second set's often at heavier doping and lower temperature too. Those values hang on the gap, and on giving electrons and holes the same relaxation time.", "The undoped values hang on the gap, and the coefficient above all on the assumption that electrons and holes have the same relaxation time. At 300 and 600 K they hold only for a perfect crystal, since a real one's defects can outnumber so few carriers.", "The highest power factor is sought among the dopings of 10¹⁷ to 10²¹ per cm³ that give the coefficient the carriers' own sign, and leave the Fermi level within 0.5 eV of the gap. At 300 and 600 K its coefficient is under 100 μV/K in size, so the carriers' own conduction of heat would leave a poor thermoelectric.", "The remaining notes are on the crystal's structure and ground state.", "In r²SCAN, a gap as narrow as this crystal's is often half the real one, or less."]}, "run_times": {"this_property": ["r²SCAN+SOC single point with band energies, 14 runs (28 atoms, 36 k-points): from 45 s (bands at 7 k-points) to 2.2 min (bands at 30 k-points) on 16 vCPUs (AMD EPYC), summing to 22 min.", "Gaussian-process model of a hybrid's correction to the bands, 3 runs: 2 s each on 4 vCPUs (AMD EPYC), summing to 6 s.", "HSE06+SOC single point with band energies, 5 runs (28 atoms, 8 k-points, bands at 6 k-points, light settings): 4.5 to 6.8 min each on 32 vCPUs (Intel Xeon), summing to 29 min.", "r²SCAN+SOC single point with band energies, 12 runs (28 atoms, 36 k-points): from 1.7 min to 7.1 min (both of those: bands at 35 k-points) on 16 vCPUs (Intel Xeon), summing to 33 min.", "BoltzTraP2, band interpolation and Boltzmann transport, 3 runs (28 atoms, 13 bands): from 17 s (607 irreducible k-points) to 22 s (727 irreducible k-points) on 4 vCPUs (AMD EPYC), summing to 56 s.", "Together these used 30 vCPU-hours."]}}